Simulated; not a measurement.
{"formula": "CuCo3(PO4)4", "space_group": "Pm", "property": "magnetic ground state among collinear orders", "method": {"name": "r²SCAN+U (U = 3 eV on Cu and 2.3 eV on Co)", "program": "dft", "known_error": "On oxides and halides with a U in our tests, it told rightly whether a magnet has a net moment or is an antiferromagnet in 158 of 184, missed measured ordered moments by 0.3 μB on average, and gave an order to 10 of 11 that really have none. Its competing phases and elements may have used one too. Put on one zero, their energies agreed within 0.13 meV per atom in nine of ten, but about one magnetic run in fifty ended in another state."}, "notes": ["The moments are spins alone, and a site's is that within a sphere whose radius is about 0.4 of its atom's shortest bond.", "A label such as Co1 counts that element's sites, in the structure's order.", "In our tests on oxides, the gap in r²SCAN with a U missed measured ones by 0.5 eV on average, and was about as often too wide as too narrow."], "caution": "Some of these results are doubtful; see the notes after them.", "values": {"magnetic_order": "antiferromagnetic", "kind_of_order_is_decided_in_this_method": false, "net_moment_μB_per_formula_unit": 0.0, "site_moments_μB": {"Cu": [0.05, -0.05], "Co1": [3.01, -3.01], "Co2": [3.0, -3.0], "Co3": [1.94, -1.94], "O1": [0.07, -0.07], "O3": [0.09, -0.09], "O5": [0.11, -0.11], "O6": [0.08, -0.08], "O7": [0.06, -0.06], "O8": [0.03, -0.03], "O9": [0.03, -0.03], "O10": [0.13, -0.13, 0.09, -0.09], "O11": [0.12, -0.12], "O12": [0.05, -0.05]}, "list_of_orders": [{"order": "spins opposed in half of the Co1–Co3 pairs at 3.75 Å, all of the Co1–Co1 pairs at 4.78 Å, none of the Co2–Co3 pairs at 5.11 Å and none at 5.27 Å", "energy_meV_per_magnetic_atom": -24}, {"order": "the ground state's order (spins opposed in half of the Co1–Co3 pairs at 3.75 Å, all of the Co1–Co1 pairs at 4.78 Å, all of the Co2–Co3 pairs at 5.11 Å and none at 5.27 Å)", "energy_meV_per_magnetic_atom": -23}, {"order": "spins opposed in half of the Co1–Co3 pairs at 3.75 Å, all of the Co1–Co1 pairs at 4.78 Å, none of the Co2–Co3 pairs at 5.11 Å and all at 5.27 Å", "energy_meV_per_magnetic_atom": -22}, {"order": "spins opposed in all of the Co1–Co3 pairs at 3.75 Å, none of the Co1–Co1 pairs at 4.78 Å, none of the Co2–Co3 pairs at 5.11 Å and none at 5.27 Å", "energy_meV_per_magnetic_atom": -7.3}, {"order": "parallel spins", "energy_meV_per_magnetic_atom": 0}]}, "structure": {"cell": {"a": 4.774, "b": 5.816, "c": 9.813, "beta": 93.03}, "sites": [["Cu", "1a", -0.0187, 0, 0.0048], ["Co", "1a", 0.2897, 0, 0.5224], ["Co", "1b", 0.4162, 0.5, 0.0945], ["Co", "1b", 0.7734, 0.5, 0.5954], ["P", "1a", 0.4593, 0, 0.2069], ["P", "1a", 0.7748, 0, 0.7069], ["P", "1b", 0.2472, 0.5, 0.4059], ["P", "1b", 0.9308, 0.5, 0.9047], ["O", "1a", 0.0856, 0, 0.6889], ["O", "1a", 0.1375, 0, 0.1767], ["O", "1a", 0.505, 0, 0.3611], ["O", "1a", 0.7233, 0, 0.86], ["O", "1b", 0.1836, 0.5, 0.2536], ["O", "1b", 0.5678, 0.5, 0.43], ["O", "1b", 0.6214, 0.5, 0.9231], ["O", "1b", 1.0012, 0.5, 0.7542], ["O", "2c", 0.0979, 0.3025, 0.981], ["O", "2c", 0.1098, 0.2923, 0.478], ["O", "2c", 0.5896, 0.2134, 0.1416], ["O", "2c", 0.6108, 0.2024, 0.6338]], "relaxed_in": "r²SCAN+U (U = 3 eV on Cu and 2.3 eV on Co)", "starting_structure": "a calculated one from the Alexandria database"}, "ground_state": {"method": "r²SCAN+U", "program": "dft", "energy_above_hull_meV_per_atom": 96}, "notes_on_the_results": {"notes": ["By their coarse meshes of k-points, the list's energies can be several meV off.", "Started from a learned potential's guess instead, DFT relaxes the crystal into another form, with space group Pm and 11.42 Å³ per atom, which is 12 meV per atom lower, and which the energy above the hull doesn't count. That form is antiferromagnetic, with moments of up to 3.01 μB within atomic spheres.", "Spins are opposed in half of the Co1–Co3 pairs at 3.76 Å and in half at 3.90 Å. The spins form alternating (111) layers, 3.4 Å apart.", "This is the lowest state found from 35 collinear starts. The list's distances and energies, per Co, are from rougher runs with fewer k-points, on the structure relaxed from parallel spins. With the two compared states relaxed and with the full k-points, this state lies 24 meV per Co below parallel spins. The order that is lowest in the list has no final run to set against this one, so the pattern of the opposed spins is in doubt. The list leaves out further states, from −22 up. In the list, the state at 0 is a metal.", "In its magnetic order, a distortion strains the crystal by up to 0.2% and shifts atoms by up to 0.02 Å, which is averaged out in the structure that is given. Before that averaging, Co3 has 6 O (4 at 1.85 to 1.95 and 2 at 2.34 to 2.38 Å).", "The electrons with a U may settle in several states, and this is the lowest that a search found in this cell. A run that starts from free atoms' orbitals, with high parallel spins, ends instead in a metal. Before DFT's relaxation, which may have begun from a structure that a learned potential had relaxed, that lies 3 meV per atom above the lowest state that a search of the orbitals finds."]}}